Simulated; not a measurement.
{"formula": "RbNa2GeF8", "space_group": "P2/m", "property": "orbital make-up of the electronic states", "method": {"name": "r²SCAN, with Löwdin's projections of the states", "program": "our DFT code", "known_error": "In our tests on 61 crystals, our DFT code and VASP agreed within 0.05 eV on a centre and 1 point on a share nine times in ten, but another choice of orbitals often changes a share by 10 to 60% of itself, and typically moves a centre by 0.1 eV, or by 0.3 for an early metal's d and 0.7 for a metal's p."}, "notes": ["Our DFT code projects the states on free atoms' orbitals, made orthogonal by Löwdin's method, and our own script averages over energy, so counts and shares are approximate.", "A shell's centre is the mean energy of the middle 80% of its filled states, over all its element's atoms, and its marks are the means around their 10% and 90% points. Its count includes its share of the bonds, so a formally empty shell has one too.", "What a shell has below the lowest energy that is counted, as in the 2s bands of N, O and F, is left out, so its count can be short.", "Energies are from the valence-band top, and states are counted down to −12 eV, or −17 for Rb 4p and Ge 4s. A shell may have gaps between its marks, so its centre is a mean and needn't be a level. Weight in a distant band can pull a mark far out, and the centre too.", "The shares of the highest filled and the lowest empty state are means over any states that are degenerate with them. Those within 0.3 eV can differ, since a flatter band nearby can outweigh that state.", "The rest of the states lies in shells that aren't named, such as most elements' outer s, or in no orbital, as between the atoms. Most metals' empty p shells aren't projected on, so their neighbours' counts and shares take in part of that weight.", "These states are calculated without spin–orbit coupling, which would split Rb 4p.", "The remaining notes are on the crystal's structure and ground state.", "Where the moments lie on non-metals, the gap in r²SCAN can be far narrower than a hybrid functional's.", "r²SCAN can choose the wrong magnetic order, or give one to a crystal that really has none."], "caution": "The crystal's structure or ground state is in some doubt; see the notes after the results.", "values": {"filled_shells": {"Rb 4p": {"electrons_per_atom": 6.0, "centre_eV": -6.46, "lower_mark_eV": -6.6, "upper_mark_eV": -5.9}, "Ge 4s": {"electrons_per_atom": 0.5, "centre_eV": -6.17, "lower_mark_eV": -6.5, "upper_mark_eV": -6.0}, "Ge 4p": {"electrons_per_atom": 0.7, "centre_eV": -3.45, "lower_mark_eV": -3.6, "upper_mark_eV": -2.7}, "F 2p": {"electrons_per_atom": 5.6, "centre_eV": -1.3, "lower_mark_eV": -3.6, "upper_mark_eV": -0.2}}, "shares_within_0.3_eV_of_the_valence_band_top_percent": {"F 2p": 99, "the rest": 1}, "shares_within_0.3_eV_of_the_conduction_band_bottom_percent": {"F 2p": 98, "the rest": 2}, "shares_of_the_highest_filled_state_percent": {"F 2p": 100}, "shares_of_the_lowest_empty_state_percent": {"F 2p": 97, "the rest": 3}}, "structure": {"cell": {"a": 4.835, "b": 7.569, "c": 4.95, "beta": 90.86}, "sites": [["Rb", "1a", 0, 0, 0], ["Na", "2l", 0.5, 0.2873, 0.5], ["Ge", "1b", 0, 0.5, 0], ["F", "2m", 0.2996, 0, 0.4866], ["F", "2n", 0.239, 0.5, 0.2845], ["F", "4o", 0.2015, 0.3293, 0.8416]], "relaxed_in": "r²SCAN", "starting_structure": "a calculated one from the Alexandria database"}, "ground_state": {"method": "r²SCAN", "program": "our DFT code", "energy_above_hull_meV_per_atom": 32, "magnetic_order": "antiferromagnetic"}, "notes_on_the_results": {"notes": ["The highest energy at which Rb 4p holds most of the states is −6.32 eV, with no empty range between that and the next filled states.", "The remaining notes are on the crystal's structure and ground state.", "The crystal's relaxation began in space group P-1 with 12 atoms in the primitive cell, and ended within 0.03 Å of the higher symmetry of space group P2/m.", "Started from a learned potential's guess instead, DFT relaxes the crystal into another form, with space group P-1 and 14.02 Å³ per atom, which is 9 meV per atom lower, and which the energy above the hull doesn't count."]}, "run_times": {"this_property": ["Our DFT code, r²SCAN single point with density of states (24 atoms, 4×4×4 k-mesh, 8×8×8 k-mesh for the density of states, spin-polarised): 72 s on 16 vCPUs (Intel Xeon)."]}}